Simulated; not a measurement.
{"formula": "CoPt", "space_group": "Cm", "property": "Bader charges", "method": {"name": "r²SCAN, with Bader's analysis of the density", "program": "our DFT code", "known_error": "In our tests on over 100 crystals, our DFT code's and VASP's mean charges of an element differed by 0.01 e in the median, and by about 0.3 e at most, in perchlorates, where our DFT code's match a calculation with all the electrons."}, "notes": ["Sites are numbered by element in the order of the structure's list, and are given only where an element's atoms differ by 0.05 e or more.", "A Bader charge is not an oxidation state: in a salt it's usually smaller, and in an alloy it also counts how the atoms share the space.", "Our own script averages the atoms' charges, and gives any maximum of the density on a bond between two like atoms of a non-metal or metalloid to those atoms.", "Electrons between the atoms, as in an electride, count as an atom's unless the density has a maximum there.", "The values leave out spin–orbit coupling.", "The remaining notes are on the crystal's structure and ground state.", "r²SCAN puts the magnetic metals Cr, Fe and Co too low in energy beside many of their compounds, so one that has been made can seem unstable, most of all where that element is among its competing phases.", "r²SCAN can give a metal moments that are too large, or that the real one lacks, and can choose the wrong order."], "caution": "The crystal's structure or ground state is in some doubt; see the notes after the results.", "structure": {"cell": {"a": 9.673, "b": 2.686, "c": 6.405, "beta": 106.09}, "sites": [["Co", "2a", 0, 0, 0], ["Co", "2a", 0.0624, 0, 0.5881], ["Co", "2a", 0.3936, 0, 0.2642], ["Pt", "2a", 0.3555, 0, 0.661], ["Pt", "2a", 0.6659, 0, 0.3192], ["Pt", "2a", 0.719, 0, 0.927]], "relaxed_in": "r²SCAN", "starting_structure": "a calculated one from the Alexandria database"}, "values": {"mean_charges_e": {"Co": 0.5, "Pt": -0.5}, "charges_of_unlike_sites_e": {"Co1": 0.52, "Co2": 0.52, "Co3": 0.44, "Pt1": -0.46, "Pt2": -0.53, "Pt3": -0.49}, "mean_basin_volumes_Å3": {"Co": 10.2, "Pt": 16.4}}, "ground_state": {"method": "r²SCAN", "program": "our DFT code", "energy_above_hull_meV_per_atom": 49, "magnetic_order": "ferromagnetic"}, "notes_on_the_results": {"notes": ["The remaining notes are on the crystal's structure and ground state.", "Another structure of this formula, a measured one (COD 1525472) in space group P4/mmm, lies 47 meV per atom below the crystal."]}, "run_times": {"this_property": ["Our DFT code, r²SCAN single point with Bader charges (6 atoms, 1,152 k-points, spin-polarised): 1.8 min on 16 vCPUs (AMD EPYC)."]}}